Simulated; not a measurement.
{"material": "amorphous Sb₁₇Ge₁₃Te₅₉Se₁₁", "nominal_atomic_percent": {"Ge": 13.0, "Sb": 17.0, "Se": 11.0, "Te": 59.0}, "how_its_cells_were_made": "A learned potential (a NEP) cooled 6 melts of about 100 atoms (starting temperature 1200 K) at 0.7 K/ps, under 0.3 GPa, and another, PET-MAD, annealed them. VASP, in r²SCAN+rVV10 without spin, then relaxed each glass's atoms and volume at 0 K. The melts were cooled under a load, which was chosen to bring six trial glasses near their measured densities. So fast a quench leaves more disorder than a real glass has, and the composition may really crystallise or unmix.", "cell": "Number 2 of 6. One cell's values scatter about the glass's.", "atoms_in_the_cell": {"Ge": 13, "Sb": 18, "Se": 11, "Te": 60}, "structure": {"method": "A learned potential's quench, last relaxed in r²SCAN+rVV10 by our DFT code.", "cubic_cell_side_angstrom": 15.231, "positions_angstrom": {"Ge": [[11.37, 13.7, 2.85], [5.79, 9.86, 6.97], [7.27, 5.3, 13.99], [11.39, 5.79, 2.01], [12.61, 10.07, 3.82], [6.88, 6.81, 5.42], [7.12, 9.29, 14.15], [4.08, 7.63, 13.83], [9.85, 10.42, 8.64], [4.01, 4.52, 7.31], [9.92, 3.32, 11.12], [2.87, 2.29, 7.04], [14.96, 11.41, 1.07]], "Sb": [[0.12, 4.08, 1.79], [2.73, 10.1, 9.5], [6.91, 11.25, 10.55], [7.63, 4.12, 8.64], [10.39, 5.96, 5.97], [3.4, 12.95, 12.65], [13.78, 12.33, 8.02], [7.95, 1.22, 13.81], [4.88, 0.89, 10.7], [2.22, 13.05, 3.24], [13.99, 14.18, 13.88], [3.92, 4.13, 0.4], [11.91, 2.59, 4.44], [10.42, 12.73, 11.88], [15.19, 0.62, 4.64], [1.42, 4.88, 12.21], [8.06, 3.32, 3.5], [15.19, 7.68, 2.94]], "Se": [[9.48, 3.47, 5.9], [4.39, 11.74, 6.75], [5.11, 4.64, 9.43], [1.23, 9.74, 1.81], [8.95, 5.42, 10.59], [8.44, 1.87, 10.07], [9.08, 9.7, 10.74], [7.02, 11.47, 13.23], [5.6, 8.74, 4.88], [13.81, 1.66, 2.67], [11.38, 14.91, 4.86]], "Te": [[2.62, 9.61, 12.44], [6.33, 1.03, 7.68], [8.56, 15.16, 6.23], [9.29, 14.02, 14.76], [10.46, 3.11, 2.03], [8.02, 13.86, 10.94], [9.44, 8.98, 15.23], [7.61, 0.52, 3.69], [12.34, 3.1, 10.04], [9.52, 11.92, 2.59], [11.58, 15.11, 0.65], [8.91, 6.85, 3.71], [12.75, 9.18, 10.65], [13.23, 11.44, 14.36], [0.8, 13.87, 11.69], [14.81, 11.5, 10.6], [6.48, 7.46, 12.42], [13.25, 4.89, 0.16], [0.1, 2.45, 12.89], [11.89, 1.32, 7.91], [7.81, 11.48, 7.33], [3.98, 0.38, 13.37], [1.17, 13.08, 6.7], [4.96, 12.45, 3.26], [10.95, 12.78, 8.98], [1.25, 2.02, 0.11], [1.33, 7.86, 10.46], [12.94, 5.38, 4.41], [13.43, 8.1, 13.18], [12.5, 8.76, 1.63], [5.45, 12.24, 0.58], [6.64, 2.11, 0.87], [12.17, 14.95, 11.9], [10.38, 10.7, 4.98], [11.6, 9.01, 7.38], [1.84, 6.09, 0.45], [0.62, 3.04, 5.98], [13.76, 12.44, 3.28], [9.77, 6.27, 14.55], [4.43, 0.82, 5.56], [2.48, 6.44, 3.77], [5.05, 8.5, 9.03], [4.37, 13.4, 10.0], [14.25, 15.13, 8.26], [10.22, 2.95, 13.69], [12.54, 6.58, 9.56], [2.39, 0.69, 3.18], [8.0, 7.1, 7.71], [14.47, 9.0, 5.4], [5.94, 6.16, 0.98], [5.57, 4.52, 5.18], [13.32, 5.52, 12.07], [15.2, 6.49, 8.06], [2.64, 6.72, 6.63], [1.6, 13.12, 0.48], [5.14, 9.3, 0.69], [2.12, 10.53, 6.15], [4.19, 4.07, 12.8], [1.08, 4.06, 9.46], [2.3, 1.31, 9.47]]}}, "density": {"method": "The volume that VASP's r²SCAN+rVV10 gave after the learned potential's quench.", "known_error": "It was about 4% under the measured density in 32 chalcogenide glasses and films.", "g_per_cm3": 5.48}, "thermal_conductivity": {"method": "Calculated by the harmonic theory of Allen and Feldman, in r²SCAN+rVV10 without spin, by our plane-wave PAW DFT code. That relaxed the cell's atoms again at its volume, to 0.003 eV/Å, and found its force constants by perturbation theory, at 300 eV and Γ. They were interpolated to 4×4×4 wavevectors, with the long-ranged forces of the Born charges. A mode's diffusivity sums its couplings to the others by the heat flux, and we gave that sum's delta function a Gaussian's standard deviation of 0.27 meV, which is four spacings of the lower half of the modes. The modes have Bose–Einstein statistics, and the structure is frozen at every temperature. Anharmonicity, the long free paths of sound waves, any electrons' heat and a film's interfaces are left out.", "known_error": "It usually reads low, and it failed its check on changes. For about 35 chalcogenide glasses and films at room temperature, it gave a median of about 0.75 of the measured value, and 0.6 to 1.15 for eight in ten. Most bulk selenides read about 0.7, as did Ge₂Sb₂Te₅, the best-measured film, while one laboratory's films and two Te-rich glasses mostly read high. It followed the changes among bulk Ge–Ga–Se glasses, but among like tellurides it did worse than assuming none. Other temperatures are unchecked, and many such glasses soften or crystallise below 600 K.", "at_300_k_w_per_m_k": 0.139, "along_x_y_and_z_at_300_k_w_per_m_k": [0.141, 0.142, 0.134], "by_temperature_w_per_m_k": {"100 K": 0.13, "150 K": 0.136, "200 K": 0.138, "250 K": 0.139, "300 K": 0.139, "400 K": 0.14, "500 K": 0.14, "600 K": 0.14}}, "dielectric_response": {"method": "Perturbation theory in r²SCAN+rVV10 by our DFT code, on one shifted k-point, with the ions' part from the harmonic modes at Γ. One soft mode can dominate that part in a cell.", "known_error": "These weren't checked against measurements, and defect levels in a quenched cell's gap can inflate them. In 99 chalcogenide cells the electronic constant was a median 6% above that of a method in VASP, and the static one 9%. In this cell, the program warned that the k-points may be too few for this response.", "electronic_dielectric_constant": 17.3, "static_dielectric_constant": 35.9, "mean_born_charges_e": {"Ge": 2.43, "Sb": 3.34, "Se": -2.37, "Te": -1.09}}, "run_times": ["r²SCAN+rVV10 relaxation, perturbation theory with a field and Allen–Feldman sums in our DFT code (102 atoms): 3,339 s on 16 vCPUs (AMD EPYC)."]}